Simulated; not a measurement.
{"molecule": "CF3SO3H", "what": "The cross section and rate for the ionisation of trifluoromethanesulfonic acid by electrons, with its polarisability, in the gas", "formula": "CHF3O3S", "smiles": "FC(F)(F)S(O)(=O)=O", "about": "Each species is calculated as one molecule in vacuum, in its lowest form found. Molecules are chosen to fill series, and some have never been made.", "series": ["The ions of the sulfonic acids RSO3H, in the gas"], "method": {"structure": "The lowest form found of the neutral, a singlet, from starts that the learned potential OrbMol-v2 proposed. It was relaxed in ωB97X-D3(BJ), in PySCF.", "cross_section": "The binary-encounter-Bethe (BEB) model of Kim and Rudd (Phys. Rev. A 50, 3954), a formula with no fitted constant, on the binding and kinetic energies of Hartree–Fock orbitals from PySCF 2.15.1. Those are in def2-TZVP. The level with the largest share (96%) of the orbital that ωB97X-D3(BJ)'s ion lacks is moved to ωB97M-V's vertical ionisation energy, as is any that lies above that, and the others keep Hartree–Fock's energies, which are often too deep. The rates depend strongly on those levels, so they're rougher than the peak. It's the total over all the ions that a collision gives, but leaves out excitation followed by autoionisation. Orbitals of like energies are listed together. Atoms beyond Ne have that basis uncontracted, and SBKJC core potentials, after Huo and Kim (Chem. Phys. Lett. 319, 576). Ionisation from those cores is left out.", "on_G₀W₀'s_levels": "The same sum, on ωB97X-D3(BJ)'s orbitals in that basis, with their binding energies from PySCF's G₀W₀ (density-fitted, by analytic continuation), and with no level moved. Each estimates a band of the photoelectron spectrum, without spin–orbit coupling, though beyond about 20 eV a real band often breaks up into satellites. Levels that DFT puts deeper than 40 eV only keep DFT's energies, and are marked so. A level's make-up is Löwdin's, in the free atoms' orbitals.", "dipole_and_polarisability": "ωB97M-V without its VV10 term, in PySCF, with all electrons in x2c-TZVPPall and diffuse functions. The polarisability is the electronic part alone, from the dipole in small static fields."}, "checks_against_measurements": ["On 13 measured peak cross sections of main-group molecules (etchants, CO2 and halides of Si, Ga, Ge and Sn), BEB on Hartree–Fock's levels is off by a mean of 1.54 Å² (20.6%), and it misses the limits that were set beforehand (20% in values, 50% in their differences, and 85% of those with the right sign). Its mean signed error is -9.8%, and its largest is 3.71 Å². Its differences between related molecules are 38% off, and 10 of the 11 that are clearly not zero have the right sign. On those 13, BEB on G₀W₀'s levels is off by 22.7%, and misses the limits too. On 7 more (alcohols, oxides of nitrogen and C2H2), which are too few to judge, the two are off by 12.5% and 20.6%, or 16.1% and 19.5% with a rough value for SiMe4.", "The rates, and the cross sections away from the peak, aren't checked.", "On 240 measured photoelectron bands up to 20 eV, of 50 small closed-shell molecules with no metal (matched in order), G₀W₀ is off by a mean of 0.24 eV (1.6%) and at most 1.0 eV, which passes the limit of 3% that was set beforehand. On 58 measured first bands of closed shells, many with heavy atoms, G₀W₀ is off by a mean of 0.15 eV (1.3%) and at most 0.5 eV, which passes the limit of 3% that was set beforehand. Radicals' aren't checked.", "On 16 measured polarisabilities (of hydrides, halides, three metallocenes and OsO4), ωB97M-V is off by a mean of 0.31 Å³ (3.6%), which passes the limit of 6% that was set beforehand, as do its trends. It had no case like this one, so this counts as unchecked."], "doubts": ["Some of these results are doubtful; see the notes after them."], "vertical_ionisation_energy_eV": {"ωB97M-V": 12.6, "PBE0-D3(BJ)": 12.37, "r²SCAN-D4": 12.02, "B2GP-PLYP-D3(BJ)": 12.87, "CCSD(T)": 12.85}, "Hartree–Fock_orbitals_[binding_eV,kinetic_eV,electrons]": [[14.2, 65.0, 2, "moved to the ionisation energy"], [14.5, 64.5, 2], [15.2, 61.4, 2], [15.7, 62.8, 2], [16.8, 61.7, 2], [18.3, 62.6, 2], [18.9, 94.9, 2], [19.3, 87.9, 4], [19.7, 66.3, 4], [20.5, 81.5, 4], [21.3, 61.3, 2], [23.7, 76.1, 2], [23.8, 64.7, 4], [25.8, 64.0, 2], [28.8, 64.0, 2], [38.4, 72.0, 2], [39.3, 71.8, 2], [42.5, 52.9, 2], [45.8, 104.9, 4], [48.4, 90.9, 2], [314.7, 436.5, 2], [561.3, 794.4, 6], [717.9, 1013.4, 6]], "BEB_cross_section_Å²": {"15 eV": 0.135, "20 eV": 1.0, "30 eV": 3.88, "50 eV": 7.48, "70 eV": 9.1, "100 eV": 9.89, "200 eV": 9.13, "500 eV": 6.03, "1000 eV": 3.84}, "its_peak": {"eV": 114, "Å²": 9.95}, "BEB_rate_coefficient_for_Maxwellian_electrons_m³_per_s": {"kT = 2 eV": {"value": 2.7e-17, "with_the_methods'_highest_and_lowest_ionisation_energies": [2.4e-17, 3.3e-17]}, "kT = 3 eV": {"value": 4e-16, "with_the_methods'_highest_and_lowest_ionisation_energies": [3.8e-16, 4.4e-16]}, "kT = 5 eV": {"value": 4.5e-15, "with_the_methods'_highest_and_lowest_ionisation_energies": [4.4e-15, 4.7e-15]}, "kT = 10 eV": {"value": 3.7e-14, "with_the_methods'_highest_and_lowest_ionisation_energies": [3.7e-14, 3.8e-14]}}, "on_G₀W₀'s_levels": {"G₀W₀_levels_[binding_eV,kinetic_eV,electrons,make-up]": [[13.0, 67.8, 4, "76% O 2p"], [13.6, 64.0, 2, "93% O 2p"], [14.1, 65.9, 2, "89% O 2p"], [14.8, 62.5, 2, "91% O 2p"], [16.3, 96.8, 2, "100% F 2p"], [16.5, 70.4, 2, "61% O 2p, 23% F 2p"], [16.9, 87.0, 4, "84% F 2p"], [17.3, 66.6, 2, "47% F 2p, 33% O 2p"], [17.8, 83.6, 4, "88% F 2p"], [18.1, 62.5, 2, "51% O 2p, 24% F 2p"], [18.9, 61.9, 2, "55% O 2p, 22% O 2s"], [21.4, 77.0, 4, "71% F 2p"], [21.7, 53.0, 2, "30% O 2p, 28% F 2p"], [23.2, 68.0, 2, "35% F 2p, 22% O 2p"], [25.4, 63.0, 2, "24% F 2p"], [32.9, 72.7, 2, "66% O 2s, 27% S 3p"], [33.8, 72.2, 2, "70% O 2s"], [36.6, 50.8, 2, "49% O 2s, 30% S 3s"], [39.4, 105.2, 4, "81% F 2s"], [40.8, 89.0, 2, "67% F 2s, 22% C 2s", "DFT's"], [287.8, 435.9, 2, "100% C 1s", "DFT's"], [524.6, 793.8, 6, "100% O 1s", "DFT's"], [675.9, 1012.8, 6, "100% F 1s", "DFT's"]], "BEB_cross_section_Å²": {"15 eV": 0.278, "20 eV": 1.77, "30 eV": 5.31, "50 eV": 9.38, "70 eV": 11.1, "100 eV": 11.8, "200 eV": 10.7, "500 eV": 6.94, "1000 eV": 4.39}, "its_peak": {"eV": 108, "Å²": 11.8}, "BEB_rate_coefficient_for_Maxwellian_electrons_m³_per_s": {"kT = 2 eV": 4.5e-17, "kT = 3 eV": 6.5e-16, "kT = 5 eV": 6.7e-15, "kT = 10 eV": 5.1e-14}, "agreement": "Its first level, at 12.88 eV, is 2% above ωB97M-V's vertical ionisation energy. Its peak is 19% above that on Hartree–Fock's levels, and its rate at kT = 3 eV is 64% above theirs."}, "in_ωB97M-V": {"dipole_moment_D": 2.76, "mean_polarisability_Å³": 6.95}, "atoms_in_ωB97X-D3(BJ)_Å": "F 0.000 0.000 0.000; C 0.086 -1.033 0.827; F -0.900 -1.885 0.583; F -0.008 -0.596 2.085; S 1.696 -1.905 0.602; O 2.681 -0.739 1.007; O 1.853 -2.138 -0.785; O 1.749 -2.927 1.589; H 2.881 -0.801 1.953", "notes_on_the_results": {"doubts": ["In B2GP-PLYP-D3(BJ), CF3SO3H⁺ at the neutral's structure slid away from the electronic state that it started in."]}, "run_times": ["ωB97X-D3(BJ) relaxations of a neutral species, with its vibrations, and its single points in four functionals and with spin–orbit coupling, and its ions at that structure, its Hartree–Fock orbitals and its dipole in small fields, in PySCF (9 atoms): 533 s on 8 vCPUs (AMD EPYC).", "ωB97X-D3(BJ) single points of a neutral and its cation, with the neutral's Hartree–Fock orbitals and G0W0 levels, in PySCF (9 atoms): 108 s on 4 vCPUs (AMD EPYC)."]}